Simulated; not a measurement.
{"series": "decomposition of an adsorbed fragment, as the reaction changes (crystal: AlAs; face: (110); cover of the other sites: none; site: two bonded surface atoms; group's atom: the anion; other atom's group: CH₃)", "what_changes": "the reaction", "about": "These values are gathered from the members' own records, and the series may have further members that aren't given here. A pair of members is compared in the methods that have both. The methods disagree on it if two put it in opposite orders, each by more than any stated margin, and it's otherwise too close to tell if one is within that margin. Signs are counted likewise. A percentage is null where the mean size is within the margin. Agreement between methods doesn't show that they're right.", "quantities": [{"quantity": "the barrier from the lowest earlier minimum on the surface to the saddle, in eV", "methods_and_checks": ["Plane-wave PAW DFT on slabs in the DFT code, with no zero-point terms. A learned potential proposed the structures, r²SCAN+rVV10 converged them, and any other method is a single point on those. This sort of step missed our check against measurements. Against a barrier that we estimated from the measured lifetime of SiH₃ on Si(001) and an assumed prefactor, with zero-point terms added and the lowest of our mechanisms, r²SCAN+rVV10 was 0.34 eV too low (36% of its size). On the same structures the error was 0.34 eV (37%) in HSE06-D3(BJ), 0.53 eV (56%) in rev-vdW-DF2, 0.40 eV (43%) in RPBE. RPBE has no dispersion term, so can put a state that dispersion binds, as it does a large adsorbed molecule, far too high. The methods' agreement is therefore also counted without it."], "members": [{"member": "Al(CH₃)₂* → AlCH₃* + CH₃*, at two bonded surface atoms (Al–CH₃ and As–Al(CH₃)₂)", "note": "Its own record lists a doubt.", "r²SCAN+rVV10": 0.53, "HSE06-D3(BJ)": 0.59, "rev-vdW-DF2": 0.55, "RPBE": 0.57, "ωB97M-V": 0.5}, {"member": "Ga(CH₃)₂* → GaCH₃* + CH₃*, at two bonded surface atoms (Al–CH₃ and As–Ga(CH₃)₂)", "r²SCAN+rVV10": 0.75, "HSE06-D3(BJ)": 0.77, "rev-vdW-DF2": 0.67, "RPBE": 0.74, "ωB97M-V": 0.9}, {"member": "In(CH₃)₂* → InCH₃* + CH₃*, at two bonded surface atoms (Al–CH₃ and As–In(CH₃)₂)", "r²SCAN+rVV10": 0.19, "HSE06-D3(BJ)": 0.23, "rev-vdW-DF2": 0.18, "RPBE": 0.25, "ωB97M-V": 0.37}], "agreement": {"margin": 0.03, "all methods but RPBE": {"on_each_member's_sign": {"agree": 3, "disagree": 0}, "on_each_pair's_order": {"agree": 3, "disagree": 0}}, "all methods": {"on_each_member's_sign": {"agree": 3, "disagree": 0}, "on_each_pair's_order": {"agree": 3, "disagree": 0}}, "HSE06-D3(BJ) against r²SCAN+rVV10": {"on_each_member's_sign": {"agree": 3, "disagree": 0}, "on_each_pair's_order": {"agree": 3, "disagree": 0}, "mean_difference": 0.04, "mean_absolute_difference_as_percent_of_the_mean_size": 8.2, "mean_absolute_difference_in_changes_between_members_as_percent_of_their_mean_size": 7.1}, "rev-vdW-DF2 against r²SCAN+rVV10": {"on_each_member's_sign": {"agree": 3, "disagree": 0}, "on_each_pair's_order": {"agree": 3, "disagree": 0}, "mean_difference": -0.0233, "mean_absolute_difference_as_percent_of_the_mean_size": 7.5, "mean_absolute_difference_in_changes_between_members_as_percent_of_their_mean_size": 17.9}, "ωB97M-V against r²SCAN+rVV10": {"on_each_member's_sign": {"agree": 3, "disagree": 0}, "on_each_pair's_order": {"agree": 3, "disagree": 0}, "mean_difference": 0.1, "mean_absolute_difference_as_percent_of_the_mean_size": 24.5, "mean_absolute_difference_in_changes_between_members_as_percent_of_their_mean_size": 37.5}, "RPBE against r²SCAN+rVV10": {"on_each_member's_sign": {"agree": 3, "disagree": 0}, "on_each_pair's_order": {"agree": 3, "disagree": 0}, "mean_difference": 0.03, "mean_absolute_difference_as_percent_of_the_mean_size": 7.5, "mean_absolute_difference_in_changes_between_members_as_percent_of_their_mean_size": 12.5}}}, {"quantity": "the largest rise on the whole way from the reactants to the products, any desorption included, in eV", "methods_and_checks": ["Plane-wave PAW DFT on slabs in the DFT code, with no zero-point terms. A learned potential proposed the structures, r²SCAN+rVV10 converged them, and any other method is a single point on those. This sort of step missed our check against measurements. Against a barrier that we estimated from the measured lifetime of SiH₃ on Si(001) and an assumed prefactor, with zero-point terms added and the lowest of our mechanisms, r²SCAN+rVV10 was 0.34 eV too low (36% of its size). On the same structures the error was 0.34 eV (37%) in HSE06-D3(BJ), 0.53 eV (56%) in rev-vdW-DF2, 0.40 eV (43%) in RPBE. RPBE has no dispersion term, so can put a state that dispersion binds, as it does a large adsorbed molecule, far too high. The methods' agreement is therefore also counted without it."], "members": [{"member": "Al(CH₃)₂* → AlCH₃* + CH₃*, at two bonded surface atoms (Al–CH₃ and As–Al(CH₃)₂)", "note": "Its own record lists a doubt.", "r²SCAN+rVV10": 0.53, "HSE06-D3(BJ)": 0.59, "rev-vdW-DF2": 0.55, "RPBE": 0.57, "ωB97M-V": 0.5}, {"member": "Ga(CH₃)₂* → GaCH₃* + CH₃*, at two bonded surface atoms (Al–CH₃ and As–Ga(CH₃)₂)", "r²SCAN+rVV10": 0.75, "HSE06-D3(BJ)": 0.77, "rev-vdW-DF2": 0.67, "RPBE": 0.74, "ωB97M-V": 0.9}, {"member": "In(CH₃)₂* → InCH₃* + CH₃*, at two bonded surface atoms (Al–CH₃ and As–In(CH₃)₂)", "r²SCAN+rVV10": 0.19, "HSE06-D3(BJ)": 0.23, "rev-vdW-DF2": 0.18, "RPBE": 0.25, "ωB97M-V": 0.37}], "agreement": {"margin": 0.03, "all methods but RPBE": {"on_each_member's_sign": {"agree": 3, "disagree": 0}, "on_each_pair's_order": {"agree": 3, "disagree": 0}}, "all methods": {"on_each_member's_sign": {"agree": 3, "disagree": 0}, "on_each_pair's_order": {"agree": 3, "disagree": 0}}, "HSE06-D3(BJ) against r²SCAN+rVV10": {"on_each_member's_sign": {"agree": 3, "disagree": 0}, "on_each_pair's_order": {"agree": 3, "disagree": 0}, "mean_difference": 0.04, "mean_absolute_difference_as_percent_of_the_mean_size": 8.2, "mean_absolute_difference_in_changes_between_members_as_percent_of_their_mean_size": 7.1}, "rev-vdW-DF2 against r²SCAN+rVV10": {"on_each_member's_sign": {"agree": 3, "disagree": 0}, "on_each_pair's_order": {"agree": 3, "disagree": 0}, "mean_difference": -0.0233, "mean_absolute_difference_as_percent_of_the_mean_size": 7.5, "mean_absolute_difference_in_changes_between_members_as_percent_of_their_mean_size": 17.9}, "ωB97M-V against r²SCAN+rVV10": {"on_each_member's_sign": {"agree": 3, "disagree": 0}, "on_each_pair's_order": {"agree": 3, "disagree": 0}, "mean_difference": 0.1, "mean_absolute_difference_as_percent_of_the_mean_size": 24.5, "mean_absolute_difference_in_changes_between_members_as_percent_of_their_mean_size": 37.5}, "RPBE against r²SCAN+rVV10": {"on_each_member's_sign": {"agree": 3, "disagree": 0}, "on_each_pair's_order": {"agree": 3, "disagree": 0}, "mean_difference": 0.03, "mean_absolute_difference_as_percent_of_the_mean_size": 7.5, "mean_absolute_difference_in_changes_between_members_as_percent_of_their_mean_size": 12.5}}}, {"quantity": "the reaction energy, in eV", "methods_and_checks": ["Plane-wave PAW DFT on slabs in the DFT code, with no zero-point terms. A learned potential proposed the structures, r²SCAN+rVV10 converged them, and any other method is a single point on those. This sort of step missed our check against measurements. Against a barrier that we estimated from the measured lifetime of SiH₃ on Si(001) and an assumed prefactor, with zero-point terms added and the lowest of our mechanisms, r²SCAN+rVV10 was 0.34 eV too low (36% of its size). On the same structures the error was 0.34 eV (37%) in HSE06-D3(BJ), 0.53 eV (56%) in rev-vdW-DF2, 0.40 eV (43%) in RPBE. RPBE has no dispersion term, so can put a state that dispersion binds, as it does a large adsorbed molecule, far too high. The methods' agreement is therefore also counted without it."], "members": [{"member": "Al(CH₃)₂* → AlCH₃* + CH₃*, at two bonded surface atoms (Al–CH₃ and As–Al(CH₃)₂)", "note": "Its own record lists a doubt. In RPBE another of its products lies lower.", "r²SCAN+rVV10": 0.09, "HSE06-D3(BJ)": 0.05, "rev-vdW-DF2": 0.09, "RPBE": 0.21, "ωB97M-V": 0.11}, {"member": "Ga(CH₃)₂* → GaCH₃* + CH₃*, at two bonded surface atoms (Al–CH₃ and As–Ga(CH₃)₂)", "r²SCAN+rVV10": -0.01, "HSE06-D3(BJ)": -0.01, "rev-vdW-DF2": -0.02, "RPBE": -0.03, "ωB97M-V": 0.12}, {"member": "In(CH₃)₂* → InCH₃* + CH₃*, at two bonded surface atoms (Al–CH₃ and As–In(CH₃)₂)", "r²SCAN+rVV10": -0.4, "HSE06-D3(BJ)": -0.4, "rev-vdW-DF2": -0.38, "RPBE": -0.37, "ωB97M-V": -0.26}], "agreement": {"margin": 0.03, "all methods but RPBE": {"on_each_member's_sign": {"agree": 2, "disagree": 0, "too_close_to_tell": 1}, "on_each_pair's_order": {"agree": 2, "disagree": 0, "too_close_to_tell": 1}}, "all methods": {"on_each_member's_sign": {"agree": 2, "disagree": 0, "too_close_to_tell": 1}, "on_each_pair's_order": {"agree": 2, "disagree": 0, "too_close_to_tell": 1}}, "HSE06-D3(BJ) against r²SCAN+rVV10": {"on_each_member's_sign": {"agree": 2, "disagree": 0, "too_close_to_tell": 1}, "on_each_pair's_order": {"agree": 3, "disagree": 0}, "mean_difference": -0.0133, "mean_absolute_difference_as_percent_of_the_mean_size": 8.0, "mean_absolute_difference_in_changes_between_members_as_percent_of_their_mean_size": 8.2}, "rev-vdW-DF2 against r²SCAN+rVV10": {"on_each_member's_sign": {"agree": 2, "disagree": 0, "too_close_to_tell": 1}, "on_each_pair's_order": {"agree": 3, "disagree": 0}, "mean_difference": 0.00333, "mean_absolute_difference_as_percent_of_the_mean_size": 6.0, "mean_absolute_difference_in_changes_between_members_as_percent_of_their_mean_size": 6.1}, "ωB97M-V against r²SCAN+rVV10": {"on_each_member's_sign": {"agree": 2, "disagree": 0, "too_close_to_tell": 1}, "on_each_pair's_order": {"agree": 2, "disagree": 0, "too_close_to_tell": 1}, "mean_difference": 0.0967, "mean_absolute_difference_as_percent_of_the_mean_size": 58.0, "mean_absolute_difference_in_changes_between_members_as_percent_of_their_mean_size": 24.5}, "RPBE against r²SCAN+rVV10": {"on_each_member's_sign": {"agree": 2, "disagree": 0, "too_close_to_tell": 1}, "on_each_pair's_order": {"agree": 3, "disagree": 0}, "mean_difference": 0.0433, "mean_absolute_difference_as_percent_of_the_mean_size": 34.0, "mean_absolute_difference_in_changes_between_members_as_percent_of_their_mean_size": 28.6}}}]}